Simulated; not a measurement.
{"material": "amorphous Al₄₄Nb₂₉Hf₂₇ oxide", "family": "amorphous high-κ oxides", "design": {"base": "Al", "second": "Hf", "second_percent": 27, "third": "Nb", "third_percent": 29, "fourth": null, "fourth_percent": 0, "nitrogen": 0}, "nominal_atomic_percent": {"Al": 15.04, "Hf": 9.23, "Nb": 9.91, "O": 65.81}, "method": "One cell of this glass, which learned potentials quenched from the melt and DFT then relaxed. One cell's values scatter about the glass's. Springs kept the hot anions from pairing. So fast a quench leaves more disorder than a real glass has, and the composition may really crystallise or unmix. VASP then calculated the cells in r²SCAN+rVV10 at one k-point, without spin. A cell counts as relaxed if no force is over 0.15 eV/Å. A learned potential proposes how the ions follow a strain or a field, and directions in which it slides are pinned. That can leave one cell's modulus a fifth too high. The moduli are Voigt's averages, an upper bound. Neighbours are counted within 1.32 times the cation's usual distance to its three nearest anions, and their means are over the cations. The mean bond length averages each kind of bond's median. The formation energy is from the elements' crystals and molecules, whose runs had their own cutoff and k-meshes, with no correction. The electrons' responses are plain r²SCAN's. The spectrum is of independent electrons on a finer mesh, with the empty bands raised by HSE06's shift. Tauc's line is fitted where α is 30,000 to 200,000 per cm, and no gap is given where it ends well below the cells' lowest transitions. The index is at 633 nm, from ε∞ in a finite field, with that spectrum's dispersion.", "check_against_measurements": {"summary": "Against measurements on dense films and bulk glasses of oxides and oxynitrides, this method's mean error, and its root-mean-square error in a change, were: density 1% low and 5% (45 cases); Young's modulus 18% low and 21% (29 cases); index 1% high and 3% (34 cases); dielectric constant κ 3% low and 37% (76 cases); Tauc gap 13% low and 23% (31 cases, and 1 with no value). Over amorphous materials of all sorts, they were 1% high and 2% for 50 bond lengths, and 1% high and 13% for 53 coordination numbers. No formation energy or thermal conductivity was compared.", "properties": {"density": {"bar": "met", "least_change_taken_as_resolved": "12%"}, "Young's modulus": {"bar": "missed, with an error in a change of 21% (23% among films), against a bar of 11% and 64% for predicting no change", "least_change_taken_as_resolved": "26%"}, "refractive index": {"bar": "missed, with an error in a change of 4.1% among films, against a bar of 3.5% and 19% for predicting no change", "least_change_taken_as_resolved": "7%"}, "dielectric constant κ": {"bar": "missed, with an error in a change of 37% (45% among films), against a bar of 15% and 90% for predicting no change", "least_change_taken_as_resolved": "57%"}, "Tauc gap": {"bar": "missed, with an error in a change of 23%, against a bar of 9% and 39% for predicting no change", "least_change_taken_as_resolved": "26%"}, "mean bond length": {"bar": "missed, with an error in a change of 2.7% among films, against a bar of 2% and 22% for predicting no change", "least_change_taken_as_resolved": "4%"}, "mean coordination number": {"bar": "missed, with an error in a change of 13% (15% among films), against a bar of 10% and 69% for predicting no change", "least_change_taken_as_resolved": "17%"}}}, "atoms_in_the_cell": {"Al": 16, "Hf": 9, "Nb": 10, "O": 67}, "density_g_per_cm3": 5.392, "youngs_modulus_gpa": 116.711, "mean_coordination": 5.371, "mean_bond_length_angstrom": 1.95, "formation_energy_ev_per_atom": -3.211, "static_dielectric_constant": 15.173, "refractive_index": 1.976, "tauc_gap_ev": 4.351, "bulk_modulus_gpa": 98.426, "shear_modulus_gpa": 44.807, "electronic_dielectric_constant": 3.77, "hse06_gap_between_levels_at_gamma_ev": 4.107, "failures": [], "structure_from_the_learned_potential": {"cubic_cell_side_angstrom": 10.759, "positions_angstrom": {"Al": [[10.235, 5.803, 5.912], [7.961, 6.952, 3.879], [10.037, 9.078, 10.726], [3.92, 2.095, 8.864], [3.501, 0.468, 0.489], [7.568, 4.657, 5.955], [10.124, 8.427, 6.611], [8.275, 3.563, 10.502], [1.74, 3.978, 6.251], [8.637, 0.633, 9.668], [8.909, 6.294, 1.406], [6.752, 2.336, 8.152], [6.12, 1.953, 0.251], [1.925, 4.495, 9.084], [5.187, 0.457, 2.921], [5.741, 9.265, 4.781]], "Hf": [[6.334, 6.281, 10.188], [4.532, 10.092, 8.094], [0.105, 2.058, 4.049], [10.594, 8.931, 3.235], [4.551, 5.258, 7.146], [6.853, 7.773, 7.203], [2.263, 7.091, 4.698], [2.353, 7.341, 9.423], [9.705, 6.002, 9.269]], "Nb": [[3.793, 5.864, 1.726], [10.082, 2.693, 7.433], [3.767, 2.844, 4.234], [6.424, 4.096, 2.761], [0.434, 1.766, 0.131], [2.681, 10.137, 3.916], [0.749, 4.568, 2.377], [1.242, 10.389, 8.644], [8.314, 0.565, 4.571], [6.401, 9.665, 10.708]], "O": [[0.959, 5.884, 9.837], [0.804, 2.534, 5.891], [5.185, 6.528, 8.618], [7.239, 3.81, 4.366], [8.458, 8.808, 6.894], [0.435, 1.538, 8.397], [0.352, 9.779, 7.185], [3.73, 6.403, 5.807], [10.319, 10.717, 9.799], [6.672, 3.231, 9.711], [2.726, 5.913, 8.131], [1.843, 0.439, 10.666], [8.454, 1.645, 8.119], [2.909, 0.728, 8.302], [10.254, 6.802, 7.458], [10.4, 9.742, 1.524], [1.175, 6.189, 3.041], [4.356, 1.91, 10.616], [0.511, 2.265, 1.899], [2.822, 9.007, 8.303], [10.126, 4.974, 1.243], [0.166, 7.779, 5.147], [6.077, 0.288, 1.382], [5.269, 1.325, 7.957], [7.788, 6.739, 8.745], [4.621, 9.584, 3.514], [2.07, 3.104, 3.631], [0.854, 4.048, 7.768], [6.367, 5.971, 6.367], [6.871, 0.788, 9.883], [1.177, 5.447, 5.523], [5.457, 5.194, 1.001], [6.859, 8.009, 4.644], [1.843, 8.686, 3.027], [9.395, 3.991, 9.1], [6.182, 9.088, 8.835], [3.549, 3.741, 8.614], [3.499, 3.706, 5.943], [0.801, 8.688, 9.726], [3.704, 6.925, 3.188], [4.437, 10.045, 10.28], [9.011, 1.403, 3.164], [8.049, 5.324, 0.059], [8.654, 6.072, 5.184], [9.382, 1.586, 5.732], [5.37, 9.198, 6.485], [9.321, 4.258, 6.504], [3.602, 1.063, 4.773], [5.304, 2.239, 3.099], [10.372, 3.97, 3.755], [9.233, 7.477, 2.753], [8.306, 9.703, 10.446], [9.554, 7.349, 0.082], [6.417, 7.899, 0.586], [6.499, 3.588, 6.965], [7.145, 2.998, 1.351], [2.745, 9.046, 5.38], [9.212, 2.004, 10.739], [9.158, 9.737, 4.446], [0.885, 0.135, 3.958], [4.642, 4.529, 3.385], [7.5, 5.765, 2.597], [1.323, 3.202, 10.263], [2.541, 4.539, 1.443], [3.486, 7.03, 0.259], [3.451, 0.469, 2.21], [6.447, 0.174, 4.385]]}}, "structure_relaxed_by_dft": {"cubic_cell_side_angstrom": 10.754, "positions_angstrom": {"Al": [[10.228, 5.84, 5.874], [7.98, 6.954, 3.839], [10.009, 9.079, 10.704], [3.894, 2.076, 8.842], [3.483, 0.46, 0.483], [7.538, 4.705, 5.953], [10.116, 8.438, 6.568], [8.248, 3.546, 10.47], [1.735, 3.994, 6.241], [8.599, 0.624, 9.633], [8.966, 6.286, 1.414], [6.724, 2.351, 8.126], [6.083, 1.954, 0.246], [1.92, 4.5, 9.096], [5.172, 0.477, 2.933], [5.727, 9.232, 4.754]], "Hf": [[6.348, 6.245, 10.272], [4.513, 10.08, 8.064], [0.082, 2.066, 4.047], [10.587, 9.0, 3.244], [4.555, 5.24, 7.21], [6.872, 7.801, 7.259], [2.324, 7.071, 4.702], [2.343, 7.339, 9.465], [9.69, 6.007, 9.248]], "Nb": [[3.655, 5.89, 1.874], [10.079, 2.722, 7.421], [3.781, 2.826, 4.271], [6.361, 4.142, 2.731], [0.403, 1.734, 0.087], [2.696, 10.116, 3.895], [0.889, 4.413, 2.236], [1.229, 10.367, 8.617], [8.29, 0.578, 4.59], [6.371, 9.668, 10.713]], "O": [[0.934, 5.888, 9.823], [0.785, 2.554, 5.895], [5.152, 6.456, 8.751], [7.156, 3.893, 4.364], [8.465, 8.837, 6.922], [0.419, 1.534, 8.395], [0.374, 9.774, 7.129], [3.733, 6.386, 5.863], [10.291, 10.708, 9.769], [6.641, 3.245, 9.691], [2.729, 5.913, 8.164], [1.832, 0.429, 10.634], [8.419, 1.658, 8.099], [2.883, 0.718, 8.264], [10.239, 6.82, 7.435], [10.382, 9.758, 1.503], [1.676, 5.963, 2.962], [4.326, 1.898, 10.591], [0.514, 2.247, 1.873], [2.821, 8.987, 8.314], [10.261, 5.066, 1.247], [0.162, 7.749, 5.111], [6.046, 0.307, 1.376], [5.254, 1.32, 7.939], [7.769, 6.739, 8.784], [4.614, 9.582, 3.484], [2.089, 3.001, 3.645], [0.848, 4.067, 7.762], [6.363, 6.016, 6.437], [6.838, 0.791, 9.872], [1.165, 5.449, 5.496], [5.395, 5.267, 1.111], [6.871, 8.021, 4.553], [1.819, 8.639, 3.041], [9.376, 3.986, 9.08], [6.145, 9.075, 8.833], [3.529, 3.726, 8.622], [3.48, 3.7, 5.971], [0.779, 8.685, 9.71], [3.879, 7.034, 3.274], [4.415, 10.037, 10.265], [8.999, 1.382, 3.16], [8.099, 5.289, 0.08], [8.631, 6.096, 5.179], [9.361, 1.62, 5.738], [5.385, 9.189, 6.469], [9.291, 4.277, 6.486], [3.661, 1.02, 4.768], [5.294, 2.26, 3.09], [10.475, 3.984, 3.684], [9.304, 7.47, 2.76], [8.281, 9.697, 10.405], [9.532, 7.354, 0.068], [6.42, 7.917, 0.607], [6.451, 3.622, 6.959], [7.091, 3.023, 1.336], [2.776, 9.042, 5.378], [9.175, 1.994, 10.72], [9.172, 9.754, 4.518], [0.9, 0.151, 3.938], [4.569, 4.528, 3.416], [7.545, 5.763, 2.56], [1.252, 3.203, 10.241], [2.634, 4.343, 1.328], [3.355, 7.033, 0.392], [3.431, 0.472, 2.205], [6.433, 0.159, 4.376]]}}, "run_times": ["melt and quench on the learned potential PET-MAD-S 1.6 (with VASP's single points, to correct its pressure), 6 runs (97 to 103 atoms): 3,632 to 4,290 s each on 4 vCPUs (Intel Xeon).", "r²SCAN+rVV10 relaxation in VASP, 6 runs (97 to 103 atoms): 368 to 668 s each on 16 vCPUs (AMD EPYC, Intel Xeon).", "r²SCAN response to a field in VASP, 4 runs (97 to 103 atoms): 1,096 to 1,608 s each on 16 vCPUs (AMD EPYC, Intel Xeon).", "r²SCAN+rVV10 force constants in VASP, 4 runs (97 to 103 atoms): 484 to 662 s each on 16 vCPUs (Intel Xeon).", "r²SCAN+rVV10 elastic constants in VASP, 6 runs (97 to 103 atoms): 621 to 1,535 s each on 16 vCPUs (AMD EPYC, Intel Xeon).", "HSE06 levels in VASP, 4 runs (97 to 103 atoms): 145 to 251 s each on 16 vCPUs (AMD EPYC, Intel Xeon).", "r²SCAN optical spectrum in VASP, 4 runs (97 to 103 atoms): 485 to 866 s each on 16 vCPUs (AMD EPYC, Intel Xeon)."]}